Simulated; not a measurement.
{"formula": "C7H5MnNO5", "space_group": "P2_1/c", "property": "altermagnetism and spin splitting", "method": {"name": "r²SCAN+rVV10", "program": "dft", "known_error": "Its classing of a given order agreed with a second analysis for all 137 antiferromagnets in our tests, so it is as sure as the calculated order and structure."}, "notes": ["In the calculated order, spins are opposed in all of the Mn–Mn pairs at 4.73 Å and in none at 5.59 Å. The real crystal's pattern can be another.", "The remaining notes are on the crystal's structure and ground state.", "Without a U, the gap in r²SCAN+rVV10 of a compound with moments on an open d shell can be several times too narrow.", "r²SCAN+rVV10 can choose the wrong magnetic order, or give one to a crystal that really has none."], "caution": "Some of these results are doubtful; see the notes after them.", "structure": {"cell": {"a": 6.528, "b": 14.673, "c": 9.281, "beta": 123.77}, "sites": [["N", "4e", 0.2255, 0.0897, 0.4657], ["H", "4e", 0.016, 0.654, 0.2669], ["H", "4e", 0.1706, 0.6466, 0.6052], ["H", "4e", 0.2107, 0.5107, 0.43], ["H", "4e", 0.3593, 0.6793, 0.5665], ["H", "4e", 0.4585, 0.013, 0.685], ["Mn", "4e", 0.3896, 0.2196, 0.6141], ["C", "4e", 0.0239, 0.5744, 0.793], ["C", "4e", 0.0449, 0.0883, 0.2965], ["C", "4e", 0.0616, 0.508, 0.2942], ["C", "4e", 0.1, 0.1627, 0.7934], ["C", "4e", 0.2184, 0.5734, 0.9677], ["C", "4e", 0.3094, 0.0098, 0.549], ["C", "4e", 0.3396, 0.66, 0.061], ["O", "4e", 0.1251, 0.1812, 0.9355], ["O", "4e", 0.1734, 0.2117, 0.7208], ["O", "4e", 0.3422, 0.6375, 0.6424], ["O", "4e", 0.364, 0.7205, 0.9725], ["O", "4e", 0.4106, 0.6673, 0.2163]], "relaxed_in": "r²SCAN+rVV10", "starting_structure": "a measured one from the Crystallography Open Database"}, "values": {"is_altermagnet": false, "largest_spin_moment_within_a_sphere_μB": 4.19, "best_other_order_less_best_altermagnet_meV_per_magnetic_atom": -0.5}, "ground_state": {"method": "r²SCAN+rVV10", "program": "dft", "energy_above_hull_meV_per_atom": 178, "magnetic_order": "antiferromagnetic"}, "notes_on_the_results": {"notes": ["It isn't an altermagnet, since a translation takes one spin's atoms to the other's, which makes the two spins' bands the same at every k-point. Of the orders that were searched, the best altermagnet lies within 0.5 meV per Mn of it, which is too close to rank. That compares the best order of each sort on the structure and k-points of the search's rougher runs, and so leaves out what each gains by relaxing."]}}